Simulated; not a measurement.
{"formula": "Sc2VO5", "space_group": "C2", "property": "electric field gradients and quadrupole couplings", "method": {"name": "r²SCAN+U (U = 1 eV on V)", "program": "dft", "known_error": "In our tests on 74 crystals, none a known magnet or with a U, 83 quadrupole couplings lay typically 10% from the measured ones, but small ones can be far off, and in four salts with nearly degenerate d orbitals Fe's Mössbauer splittings were mostly 1.6 to 3 times too large."}, "notes": ["The gradients are for atoms at rest. Vzz is the tensor's principal value of largest size. A coupling is the size of eQVzz/h, for the isotope's tabulated quadrupole moment Q (Stone, IAEA, INDC(NDS)-0833, 2021). A site's number counts its element's sites in the structure's order.", "The gradients are those of the magnetic state, whose order, uneven filling of the orbitals or slight distortion can give a site a gradient or an asymmetry that the structure's symmetry forbids. Where it makes a site's atoms differ, the largest is given. An NQR line leaves out the hyperfine field of that order, which would split it.", "The remaining notes are on the crystal's structure and ground state.", "In our tests on oxides, the gap in r²SCAN with a U missed measured ones by 0.5 eV on average, and was about as often too wide as too narrow.", "r²SCAN+U can choose the wrong magnetic order, or give one to a crystal that really has none.", "With a U, an order of the d orbitals can distort a crystal far more than it really does."], "caution": "Some of these results are doubtful; see the notes after them.", "values": {"sites": {"Sc1": {"Vzz_1e21_V_per_m2": -4.94, "asymmetry": 0.61, "isotope": "45Sc", "quadrupole_coupling_size_MHz": 26.3, "highest_NQR_line_MHz": 5.42}, "Sc2": {"Vzz_1e21_V_per_m2": -5.77, "asymmetry": 0.58, "isotope": "45Sc", "quadrupole_coupling_size_MHz": 30.7, "highest_NQR_line_MHz": 6.35}, "Sc3": {"Vzz_1e21_V_per_m2": -5.63, "asymmetry": 0.95, "isotope": "45Sc", "quadrupole_coupling_size_MHz": 30.0, "highest_NQR_line_MHz": 5.8}, "Sc4": {"Vzz_1e21_V_per_m2": 4.78, "asymmetry": 0.8, "isotope": "45Sc", "quadrupole_coupling_size_MHz": 25.4, "highest_NQR_line_MHz": 5.08}, "Sc5": {"Vzz_1e21_V_per_m2": 5.02, "asymmetry": 0.84, "isotope": "45Sc", "quadrupole_coupling_size_MHz": 26.7, "highest_NQR_line_MHz": 5.29}, "Sc6": {"Vzz_1e21_V_per_m2": 5.56, "asymmetry": 0.69, "isotope": "45Sc", "quadrupole_coupling_size_MHz": 29.6, "highest_NQR_line_MHz": 6.02}, "Sc7": {"Vzz_1e21_V_per_m2": -4.76, "asymmetry": 0.73, "isotope": "45Sc", "quadrupole_coupling_size_MHz": 25.3, "highest_NQR_line_MHz": 5.11}, "Sc8": {"Vzz_1e21_V_per_m2": -4.67, "asymmetry": 0.78, "isotope": "45Sc", "quadrupole_coupling_size_MHz": 24.8, "highest_NQR_line_MHz": 4.97}, "Sc9": {"Vzz_1e21_V_per_m2": 6.86, "asymmetry": 0.21, "isotope": "45Sc", "quadrupole_coupling_size_MHz": 36.5, "highest_NQR_line_MHz": 7.79}, "Sc10": {"Vzz_1e21_V_per_m2": 7.69, "asymmetry": 0.39, "isotope": "45Sc", "quadrupole_coupling_size_MHz": 40.9, "highest_NQR_line_MHz": 8.63}, "V1": {"Vzz_1e21_V_per_m2": 3.59, "asymmetry": 0.66, "Vzz_axis": "at 85° to its shortest bond (to O)", "isotope": "51V", "quadrupole_coupling_size_MHz": 4.52, "highest_NQR_line_MHz": 0.924}, "V2": {"Vzz_1e21_V_per_m2": 3.52, "asymmetry": 0.84, "Vzz_axis": "at 83° to its shortest bond (to O)", "isotope": "51V", "quadrupole_coupling_size_MHz": 4.42, "highest_NQR_line_MHz": 0.876}, "V3": {"Vzz_1e21_V_per_m2": -4.05, "asymmetry": 0.98, "isotope": "51V", "quadrupole_coupling_size_MHz": 5.09, "highest_NQR_line_MHz": 0.978}, "V4": {"Vzz_1e21_V_per_m2": -4.66, "asymmetry": 0.36, "Vzz_axis": "towards a neighbouring O", "isotope": "51V", "quadrupole_coupling_size_MHz": 5.86, "highest_NQR_line_MHz": 1.24}, "V5": {"Vzz_1e21_V_per_m2": -1.51, "asymmetry": 0.57, "Vzz_axis": "at 47° to its shortest bond (to O)", "isotope": "51V", "quadrupole_coupling_size_MHz": 1.9, "highest_NQR_line_MHz": 0.394}, "O1": {"Vzz_1e21_V_per_m2": 2.63, "asymmetry": 0.45, "isotope": "17O", "quadrupole_coupling_size_MHz": 1.63, "highest_NQR_line_MHz": 0.471}, "O2": {"Vzz_1e21_V_per_m2": 2.73, "asymmetry": 0.26, "isotope": "17O", "quadrupole_coupling_size_MHz": 1.69, "highest_NQR_line_MHz": 0.5}, "O3": {"Vzz_1e21_V_per_m2": -0.78, "asymmetry": 0.21, "isotope": "17O", "quadrupole_coupling_size_MHz": 0.482, "highest_NQR_line_MHz": 0.143}, "O4": {"Vzz_1e21_V_per_m2": 2.66, "asymmetry": 0.42, "isotope": "17O", "quadrupole_coupling_size_MHz": 1.65, "highest_NQR_line_MHz": 0.479}, "O5": {"Vzz_1e21_V_per_m2": 1.14, "asymmetry": 0.38, "isotope": "17O", "quadrupole_coupling_size_MHz": 0.708, "highest_NQR_line_MHz": 0.207}, "O6": {"Vzz_1e21_V_per_m2": -1.0, "asymmetry": 0.55, "isotope": "17O", "quadrupole_coupling_size_MHz": 0.618, "highest_NQR_line_MHz": 0.176}, "O7": {"Vzz_1e21_V_per_m2": 3.04, "asymmetry": 0.04, "isotope": "17O", "quadrupole_coupling_size_MHz": 1.88, "highest_NQR_line_MHz": 0.565}, "O8": {"Vzz_1e21_V_per_m2": 2.25, "asymmetry": 0.65, "isotope": "17O", "quadrupole_coupling_size_MHz": 1.39, "highest_NQR_line_MHz": 0.39}, "O9": {"Vzz_1e21_V_per_m2": 2.71, "asymmetry": 0.51, "isotope": "17O", "quadrupole_coupling_size_MHz": 1.68, "highest_NQR_line_MHz": 0.481}, "O10": {"Vzz_1e21_V_per_m2": 2.55, "asymmetry": 0.06, "isotope": "17O", "quadrupole_coupling_size_MHz": 1.58, "highest_NQR_line_MHz": 0.473}, "O11": {"Vzz_1e21_V_per_m2": -1.92, "asymmetry": 0.66, "isotope": "17O", "quadrupole_coupling_size_MHz": 1.19, "highest_NQR_line_MHz": 0.332}, "O12": {"Vzz_1e21_V_per_m2": -1.12, "asymmetry": 0.58, "isotope": "17O", "quadrupole_coupling_size_MHz": 0.693, "highest_NQR_line_MHz": 0.197}, "O13": {"Vzz_1e21_V_per_m2": -3.14, "asymmetry": 0.89, "isotope": "17O", "quadrupole_coupling_size_MHz": 1.94, "highest_NQR_line_MHz": 0.523}, "O14": {"Vzz_1e21_V_per_m2": 3.44, "asymmetry": 0.6, "isotope": "17O", "quadrupole_coupling_size_MHz": 2.13, "highest_NQR_line_MHz": 0.602}, "O15": {"Vzz_1e21_V_per_m2": -1.32, "asymmetry": 0.36, "isotope": "17O", "quadrupole_coupling_size_MHz": 0.815, "highest_NQR_line_MHz": 0.239}, "O16": {"Vzz_1e21_V_per_m2": 1.69, "asymmetry": 0.51, "isotope": "17O", "quadrupole_coupling_size_MHz": 1.05, "highest_NQR_line_MHz": 0.3}, "O17": {"Vzz_1e21_V_per_m2": 3.22, "asymmetry": 0.26, "isotope": "17O", "quadrupole_coupling_size_MHz": 1.99, "highest_NQR_line_MHz": 0.59}, "O18": {"Vzz_1e21_V_per_m2": 2.58, "asymmetry": 0.55, "isotope": "17O", "quadrupole_coupling_size_MHz": 1.6, "highest_NQR_line_MHz": 0.455}, "O19": {"Vzz_1e21_V_per_m2": 1.9, "asymmetry": 0.77, "isotope": "17O", "quadrupole_coupling_size_MHz": 1.18, "highest_NQR_line_MHz": 0.324}, "O20": {"Vzz_1e21_V_per_m2": 2.33, "asymmetry": 0.52, "isotope": "17O", "quadrupole_coupling_size_MHz": 1.44, "highest_NQR_line_MHz": 0.412}, "O21": {"Vzz_1e21_V_per_m2": 3.32, "asymmetry": 0.44, "isotope": "17O", "quadrupole_coupling_size_MHz": 2.05, "highest_NQR_line_MHz": 0.595}, "O22": {"Vzz_1e21_V_per_m2": 1.85, "asymmetry": 0.6, "isotope": "17O", "quadrupole_coupling_size_MHz": 1.14, "highest_NQR_line_MHz": 0.323}, "O23": {"Vzz_1e21_V_per_m2": 2.47, "asymmetry": 0.41, "isotope": "17O", "quadrupole_coupling_size_MHz": 1.53, "highest_NQR_line_MHz": 0.444}, "O24": {"Vzz_1e21_V_per_m2": 2.24, "asymmetry": 0.18, "isotope": "17O", "quadrupole_coupling_size_MHz": 1.39, "highest_NQR_line_MHz": 0.414}, "O25": {"Vzz_1e21_V_per_m2": 2.31, "asymmetry": 0.72, "isotope": "17O", "quadrupole_coupling_size_MHz": 1.43, "highest_NQR_line_MHz": 0.397}, "O26": {"Vzz_1e21_V_per_m2": 1.83, "asymmetry": 0.42, "isotope": "17O", "quadrupole_coupling_size_MHz": 1.13, "highest_NQR_line_MHz": 0.329}, "O27": {"Vzz_1e21_V_per_m2": -1.38, "asymmetry": 0.9, "isotope": "17O", "quadrupole_coupling_size_MHz": 0.853, "highest_NQR_line_MHz": 0.229}, "O28": {"Vzz_1e21_V_per_m2": -1.24, "asymmetry": 0.88, "isotope": "17O", "quadrupole_coupling_size_MHz": 0.765, "highest_NQR_line_MHz": 0.207}, "O29": {"Vzz_1e21_V_per_m2": -1.42, "asymmetry": 0.79, "isotope": "17O", "quadrupole_coupling_size_MHz": 0.881, "highest_NQR_line_MHz": 0.241}, "O30": {"Vzz_1e21_V_per_m2": 0.92, "asymmetry": 0.93, "isotope": "17O", "quadrupole_coupling_size_MHz": 0.568, "highest_NQR_line_MHz": 0.152}}}, "structure": {"cell": {"a": 10.968, "b": 14.589, "c": 11.028, "beta": 90.36}, "sites": [["Sc", "4c", 0.0213, 0, 0.3473], ["Sc", "4c", 0.0244, 0.4995, 0.8447], ["Sc", "4c", 0.0767, 0.334, 0.3758], ["Sc", "4c", 0.0771, 0.8344, 0.8736], ["Sc", "4c", 0.1241, 0.814, 0.5765], ["Sc", "4c", 0.1268, 0.3182, 0.0796], ["Sc", "4c", 0.1546, 0.6525, 0.0223], ["Sc", "4c", 0.1577, 0.1501, 0.527], ["Sc", "4c", 0.2412, 0.0047, 0.7832], ["Sc", "4c", 0.2482, 0.6344, 0.7485], ["V", "4c", 0.0524, 0.1598, 0.8457], ["V", "4c", 0.0547, 0.6568, 0.3444], ["V", "4c", 0.1508, 0.9909, 0.0599], ["V", "4c", 0.1556, 0.4897, 0.5517], ["V", "4c", 0.2487, 0.8252, 0.249], ["O", "2a", 0, 0.214, 0], ["O", "2a", 0, 0.402, 0], ["O", "2a", 0, 0.5755, 0], ["O", "2a", 0, 0.7486, 0], ["O", "2a", 0, 0.9338, 0], ["O", "2b", 0, 0.0769, 0.5], ["O", "2b", 0, 0.2488, 0.5], ["O", "2b", 0, 0.4369, 0.5], ["O", "2b", 0, 0.7138, 0.5], ["O", "2b", 0, 0.9015, 0.5], ["O", "4c", 0.0268, 0.25, 0.2265], ["O", "4c", 0.0323, 0.7448, 0.7247], ["O", "4c", 0.0768, 0.0752, 0.1802], ["O", "4c", 0.0779, 0.5705, 0.6734], ["O", "4c", 0.1117, 0.416, 0.2283], ["O", "4c", 0.114, 0.9129, 0.719], ["O", "4c", 0.1164, 0.6012, 0.1967], ["O", "4c", 0.1197, 0.099, 0.6993], ["O", "4c", 0.128, 0.8937, 0.2068], ["O", "4c", 0.1334, 0.3956, 0.7065], ["O", "4c", 0.1639, 0.581, 0.4315], ["O", "4c", 0.1692, 0.0859, 0.9264], ["O", "4c", 0.1964, 0.0465, 0.3886], ["O", "4c", 0.1957, 0.5475, 0.886], ["O", "4c", 0.2074, 0.7525, 0.3661], ["O", "4c", 0.2095, 0.2604, 0.8738], ["O", "4c", 0.223, 0.2335, 0.3849], ["O", "4c", 0.2236, 0.7338, 0.8825], ["O", "4c", 0.2259, 0.4007, 0.4735], ["O", "4c", 0.227, 0.911, 0.9407]], "relaxed_in": "r²SCAN+U (U = 1 eV on V)", "starting_structure": "a measured one from the Crystallography Open Database"}, "ground_state": {"method": "r²SCAN+U", "program": "dft", "energy_above_hull_meV_per_atom": 0, "magnetic_order": "antiferromagnetic"}, "notes_on_the_results": {"notes": ["By Löwdin's projections, V1's d orbitals hold 3.16 electrons, and dxy + dx²−y² − (dxz + dyz)/2 − dz² is −0.26, with z along the axis of Vzz; V3's d orbitals hold 3.27 electrons, and dxy + dx²−y² − (dxz + dyz)/2 − dz² is −0.63, with z along the axis of Vzz; V4's d orbitals hold 3.16 electrons, and dxy + dx²−y² − (dxz + dyz)/2 − dz² is −0.25, with z along the axis of Vzz. These counts move charge from anions to cations, so they compare only between sites with like neighbours, and to about 0.03 electron. A positive imbalance makes Vzz more positive, but uneven p orbitals, which aren't counted, often outweigh it.", "Where the asymmetry is near 1, Vzz's sign and axis say little.", "The remaining notes are on the crystal's structure and ground state.", "The crystal's relaxation began in space group I-4 with 40 atoms in the primitive cell, and didn't keep that symmetry.", "Against the structure on which the magnetic orders were first compared, the lowest one's relaxation shifts atoms by up to 0.41 Å.", "The electrons with a U may settle in several states, and this is the lowest that a search found in this cell."]}, "run_times": {"this_property": ["r²SCAN+U single point with electric field gradients (80 atoms, 48 k-points, spin-polarised): 22 min on 16 vCPUs (Intel Xeon).", "r²SCAN+U single point (80 atoms, 48 k-points, spin-polarised): 14 min on 16 vCPUs (AMD EPYC).", "Together these used 9.7 vCPU-hours."]}}